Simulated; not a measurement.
{"formula": "Ba2PbWO6", "space_group": "C2/m", "property": "relaxed structure and formation energy", "method": {"name": "r²SCAN", "program": "dft", "known_error": "On oxides and halides in our tests, it missed measured formation enthalpies by 0.07 eV per atom and volumes by 1% on average. Its competing phases and elements may have used any of our builds. Put on one zero, their energies agreed within 0.13 meV per atom in nine of ten, but about one magnetic run in fifty ended in another state."}, "notes": ["A learned potential took the relaxation's first steps, and DFT finished it. No distortion of lower symmetry was looked for, except any that an order of spins or orbitals brings, so the crystal may be unstable against one.", "The values with spin–orbit coupling rest on a further run, with no atom moved. All the others leave it out. In our tests on four compounds of Pb, formation energies lay 0.12 eV per atom below measured enthalpies on average without the coupling, and 0.03 below with it.", "The hull is built from a list of measured and predicted phases of these elements, in the same method. Most of those were relaxed by a learned potential and then loosely by DFT, which in a few left the potential's cell as it was.", "In our tests the cohesive energies of 22 transition metals missed by 0.4 eV per atom on average, and a compound carries its elements' errors in proportion.", "Without spin–orbit coupling, which lowers free atoms of Tl, Pb, Bi and Po, the cohesive energy is too high.", "A label such as O1 counts that element's sites, in the structure's order.", "Through its 9 O, Ba shares faces with 1 Ba, 1 Pb and 2 W, edges with 4 Ba, 3 Pb and 1 W, and corners with 6 Ba and 1 W. Through its 6 O, Pb shares faces with 2 Ba, edges with 6 Ba, and corners with 6 W. Through its 6 O, W shares faces with 4 Ba, edges with 2 Ba, and corners with 2 Ba and 6 Pb.", "The formation energy is relative to bcc Ba, fcc Pb, bcc W and O₂ molecules.", "Our list of phases has no other structure of this formula, so none was compared.", "The gap in r²SCAN is typically 20 to 30% too narrow, by our tests.", "With spin–orbit coupling a gap in r²SCAN is usually too narrow, so it needn't be nearer the real one than the gap without."], "structure": {"cell": {"a": 10.465, "b": 6.044, "c": 6.206, "beta": 124.64}, "sites": [["Ba", "4i", 0.2469, 0, 0.7383], ["Pb", "2a", 0, 0, 0], ["W", "2d", 0, 0.5, 0.5], ["O", "4i", 0.286, 0, 0.2031], ["O", "8j", 0.048, 0.2753, 0.3355]], "relaxed_in": "r²SCAN", "before_relaxation": {"source": "a calculated one, made by putting other elements into a structure from the Materials Project or the Crystallography Open Database and relaxing it with the learned potential PET-OMat", "space_group": "C2/m", "cell": {"a": 10.637, "b": 6.155, "c": 6.259, "beta": 124.82}, "sites": [["Ba", "4i", 0.2474, 0, 0.7377], ["Pb", "2a", 0, 0, 0], ["W", "2d", 0, 0.5, 0.5], ["O", "4i", 0.285, 0, 0.2004], ["O", "8j", 0.0478, 0.2757, 0.3334]]}}, "values": {"formation_energy_eV_per_atom": -2.548, "energy_above_hull_meV_per_atom": 62, "cohesive_energy_eV_per_atom": 5.74, "band_gap_eV": 2.25, "gap_is_direct": false, "least_direct_gap_eV": 2.29, "density_g_per_cm3": 7.83, "volume_Å3_per_atom": 16.15, "magnetic_order": "none", "formation_energy_with_spin_orbit_eV_per_atom": -2.511, "band_gap_with_spin_orbit_eV": 1.96, "least_direct_gap_with_spin_orbit_eV": 2.04, "dimensions_of_bonding": 3, "is_polar": false, "nearest_neighbours_Å": {"W–O": 1.93, "Pb–O": 2.48, "Ba–O": 2.67}, "neighbours": {"Ba": "9 O at 2.67 to 3.30 Å [3 more O at 3.50 to 3.57 Å]", "Pb": "6 O (4 at 2.48 and 2 at 2.50 Å) [PbO₆ octahedron, angles 84 to 96°]", "W": "6 O at 1.93 Å [WO₆ octahedron]", "O1": "1 W at 1.93 Å, 1 Pb at 2.50 Å and 3 Ba (1 at 2.67 and 2 at 3.09 Å)", "O2": "1 W at 1.93 Å, 1 Pb at 2.48 Å and 3 Ba (1 at 2.73, 1 at 2.79 and 1 at 3.30 Å)"}, "shortest_distances_of_other_pairs_Å": {"Ba–W": 3.69, "Ba–Pb": 3.73}, "lowest_mixture_of_other_formulas": [{"formula": "Ba2WO5", "space_group": "Pnma", "share_of_atoms": 0.8, "formation_energy_eV_per_atom": -2.951, "structure_is_from": "the Materials Project"}, {"formula": "PbO", "space_group": "P4/nmm", "share_of_atoms": 0.2, "formation_energy_eV_per_atom": -1.248, "structure_is_from": "the Materials Project"}], "energy_above_that_mixture_meV_per_atom": 62}, "notes_on_the_results": {"notes": ["No moments survive from a start with parallel spins.", "The band gap is indirect, from the zone-boundary point k = (0.5, 0.5, 0) to the zone-boundary point k = (1, 0, −0.5). The least direct gap lies at the zone-boundary point k = (0, 0, 0.5). Here k is in the reciprocal axes of the conventional cell."]}, "run_times": {"relaxation_and_ground_state": ["r²SCAN single point, 3 runs (10 atoms): from 7 s (48 k-points) to 27 s (6×6×6 k-mesh) on 4 vCPUs (Intel Xeon), summing to 53 s.", "r²SCAN relaxation (10 atoms, 60 k-points, 5 steps): 18 s on 4 vCPUs (Intel Xeon Platinum 8488C).", "r²SCAN single point with band energies (10 atoms, 60 k-points, bands at 134 k-points): 4 s on 16 vCPUs (AMD EPYC).", "r²SCAN single point with band energies (10 atoms, 60 k-points, bands at 57 k-points): 24 s on 4 vCPUs (Intel Xeon).", "r²SCAN+SOC single point with band energies, 2 runs (10 atoms, 48 k-points): 10 s (bands at 8 k-points) and 14 s (with a search for the band edges over many further k-points) on 16 vCPUs (Intel Xeon).", "Together these used 14 vCPU-minutes."]}}